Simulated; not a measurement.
{"subject": "Segregation of S in place of Cu to the Σ5 (310)[001] symmetric tilt boundary of CuAl2 (θ phase)", "series": ["Guests in place of Cu at the Σ5 (310)[001] symmetric tilt boundary of CuAl2 (θ phase), in which the guest changes", "S in place of Cu at the grain boundaries of CuAl2 (θ phase), in which the boundary changes"], "method": "Plane-wave PAW r²SCAN, at a cutoff of 450 eV, with no spin–orbit coupling, zero-point energy or entropy. The periodic cell has 168 sites and one guest for every 0.91 nm² of the boundary, 9.6 Å from its images. Its size is fixed, and its second boundary, whose atoms are held, is 13.4 Å away. The learned potential PET-MAD proposed forms at the boundary from 24 starts. r²SCAN relaxed 3 of those forms, mostly the likeliest to be lowest. The perfect crystal, in a cell of 96 sites, was searched likewise. Throughout, the perfect crystal included, the guest replaces one Cu atom. It may prefer another sort of site, which isn't compared here. A guest beside a vacancy wasn't tried, and a large one may lie lower there. Relaxations ran to 0.015 eV/Å, looser than the program's default, on 4 k-points with a Gaussian smearing of 0.25 eV. Each energy is a single point on 23 k-points, at a smearing of 0.15 eV, with a search for lower electronic states, extrapolated to no smearing. In those the program solves a few k-points and interpolates to the rest, which isn't its default, and the search's trials take a coarser mesh. The other cells' meshes are about as dense. The other methods are such single points on r²SCAN's lowest structures, scaled to their own volume of CuAl2: PBEsol (360 eV, lengths × 1.0011) and RPBE (360 eV, lengths × 1.0199). Neighbours are an element's atoms up to 1.25 times as far as its nearest. A Bader charge is left out where the program warned that the basins are ill-defined. A segregation energy is a form's energy less that of the guest's lowest form in the perfect crystal, so a negative one means that the boundary binds it. Whether the guest would dissolve or precipitate isn't tested.", "known_errors": "In our tests on 6 cases in conducting compounds, twice the area moved the lowest segregation energy by 0.03 eV on average (3% of the mean size, and at most 0.05 eV), and the change in the work of separation by 0.02 eV on average (2% of the mean size, and at most 0.03 eV). Harder searches on other potentials found a form over 0.05 eV lower, in the bulk or at the boundary, in 1 of 20 random cases, and on the faces in 1 of 20. The wider cells were of NiAl, RuAl and TiN, the searches were in those, ZrN and TaN, and neither had a silicide or an antisite.", "lab_check": "Too few measurements could be compared to pass or fail our segregation energies in conducting compounds. Against the only one, a loosely measured free energy in NiAl, r²SCAN bound the guest too strongly, by 438% of the measured size.", "clean_boundary": {"method": "r²SCAN", "crystal": "θ phase", "sigma": 5, "disorientation_deg": 36.87, "energy_J_m2": 0.273, "excess_volume_A": 0.07, "work_of_separation_J_m2": 2.49, "roomiest_hole_radius_A": 1.96, "roomiest_hole_radius_in_the_bulk_A": 1.85, "repeat_in_coincidence_cells": 1, "found_by": "A search of 829 trials on interatomic potentials, ranked by the learned PET-MAD, varied the grains' slide, the boundary's number of atoms and its repeat, at the crystal's composition. r²SCAN relaxed the lowest candidates, and this is the lowest of those that ended soundly, or the simplest that ties with it."}, "in_the_perfect_crystal": [{"form": "off its site, with one Cu site left empty 2.8 Å away", "r²SCAN": {"site_without_the_guest": {"neighbours": "2 Cu at a mean 2.40 Å and 8 Al at a mean 2.56 Å", "Voronoi_volume_A3": 12.1}, "guest_off_that_site_A": 2.8, "guest_to_neighbours_A": {"Al": [2.24, 2.24, 2.31, 2.31]}, "guest_Voronoi_volume_A3": 15.3, "largest_move_of_the_host_A": 0.62}}], "at_the_boundary": [{"form": "off its site, 1.2 Å from the plane, with one Cu site left empty 1.9 Å away", "such_places_per_nm2": 8.78, "r²SCAN": {"site_without_the_guest": {"neighbours": "2 Cu at a mean 2.40 Å and 8 Al at a mean 2.57 Å", "Voronoi_volume_A3": 12.3}, "guest_off_that_site_A": 1.92, "guest_to_neighbours_A": {"Al": [2.33, 2.44, 2.47, 2.59, 2.59], "Cu": [2.33]}, "guest_Voronoi_volume_A3": 14.7, "largest_move_of_the_host_A": 1.03, "guest_Bader_charge_e": -1.82, "segregation_energy_eV": -0.69}}, {"form": "off its site, 2.6 Å from the plane, with one Cu site left empty 2.8 Å away", "such_places_per_nm2": 4.39, "r²SCAN": {"site_without_the_guest": {"neighbours": "2 Cu at a mean 2.40 Å and 8 Al at a mean 2.57 Å", "Voronoi_volume_A3": 12.3}, "guest_off_that_site_A": 2.77, "guest_to_neighbours_A": {"Al": [2.23, 2.24, 2.3, 2.31], "Cu": [3.04, 3.16, 3.31, 3.68, 3.7, 3.78]}, "guest_Voronoi_volume_A3": 15.5, "largest_move_of_the_host_A": 0.71, "guest_Bader_charge_e": -1.89, "segregation_energy_eV": -0.09}}], "lowest_form": {"segregation_energy_eV": {"r²SCAN": -0.69, "PBEsol": -0.95, "RPBE": -0.66}, "agreement": "The methods agree on the sign. In r²SCAN, PBEsol and RPBE the boundary binds the guest. They span 0.29 eV, or 31% of the largest."}, "cohesion": {"method": "The cell is parted at a cut whose work is within 3% of the least that was found for the clean boundary, by 13 Å of vacuum, with a dipole correction, and relaxed. The change in the work of separation is the guest's energy on the faces less that in its lowest form at the boundary (Rice and Wang's measure), so a positive one strengthens it and a negative one embrittles it. This is ideal brittle parting, with no plasticity, and it matters only as far as the guest gathers there. r²SCAN relaxed 3 of the potential's forms on the faces.", "lab_check": "Too few measurements could be compared to pass or fail our changes to cohesion in conducting compounds. r²SCAN had the right sign for 0 of 2 guests that mechanical tests find to strengthen NiAl's boundaries, or for 2 of 2 with the guest left where the cut finds it. No other compound was checked.", "with_the_guest_in_its_lowest_form_on_or_just_under_either_face": {"form": "1.3 Å beyond the outermost plane of a face that ends in Al and Cu, with one Cu site left empty on the other face", "r²SCAN": {"site_without_the_guest": {"neighbours": "2 Cu at a mean 2.40 Å and 5 Al at a mean 2.50 Å"}, "guest_to_neighbours_A": {"Al": [2.34, 2.35, 2.37]}, "largest_move_of_the_host_A": 0.91, "guest_Bader_charge_e": -1.63, "change_in_work_function_eV": 0.12, "segregation_energy_eV": -2.51}, "change_in_work_of_separation_eV_per_guest": {"r²SCAN": -1.83, "PBEsol": -1.58, "RPBE": -1.68}, "at_this_coverage": {"r²SCAN": {"J_m2": -0.32, "percent_of_the_clean_work": -12.9}}, "agreement": "The methods agree on the sign. In r²SCAN, PBEsol and RPBE it lowers the work of separation of the boundary. They span 0.25 eV, or 14% of the largest."}, "with_the_guest_left_where_that_cut_finds_it": "the same form"}, "structure": {"about": "The lowest form at the boundary, relaxed in r²SCAN, in Å, from the guest outwards. The boundary is normal to z.", "cell": [[9.599, 0.0, 0.0], [-2.4, 9.489, 0.0], [0.0, 0.0, 26.702]], "atoms": "S 0.00 0.00 0.00; Al -0.50 -0.23 2.26; Cu -1.50 1.63 -0.73; Al 2.11 -0.61 -1.07; Al 1.70 1.41 1.10; Al -0.47 0.04 -2.55; Al -0.46 -2.53 -0.36; Al 2.03 -1.98 1.28; Al -2.89 -0.64 -1.07; Al -2.82 0.95 1.26; Al -0.53 3.07 1.35; Cu 0.77 -2.22 -2.59; Cu 3.19 1.60 -0.73; Al -2.84 -1.93 1.28; Cu 0.70 1.69 3.29; Cu -1.63 -2.22 -2.57; Al -0.41 3.21 -2.28; Al 1.96 1.87 -2.90; Al -0.45 -2.73 2.90; Cu -1.69 1.68 3.28; Al 1.94 -0.55 3.53; Al 1.91 3.75 -0.39; Al 4.15 0.06 1.23; Cu -4.02 1.59 -0.72; Cu 0.76 -4.15 1.24; Al 1.97 -3.85 -1.00; Al -2.79 1.84 -2.95; Al 1.98 -0.58 -4.12; Cu -1.66 -4.19 1.21; Cu 3.18 -2.25 -2.58; Al -2.93 -0.54 3.62; Al -2.79 3.77 -0.39; Cu 3.12 1.63 3.16; Al -2.88 -3.90 -1.03; Al 4.37 -2.43 -0.27; Al 4.40 0.06 -2.40; Al -0.48 0.10 5.00; Al -0.45 1.33 -4.86; Al -2.84 -0.59 -4.15; Al -0.44 -1.96 -4.83; Al 1.98 3.87 2.93; Cu -4.05 -2.24 -2.57; Al -0.43 -4.47 -2.82; Cu 3.17 -4.18 1.25; Cu -4.13 1.63 3.19; Cu 0.73 -2.19 5.09; Al 1.98 -3.87 3.52; Al -2.91 3.83 2.91; Al 4.36 -2.41 2.77; Cu 0.77 3.51 -4.49; Cu -1.68 -2.19 5.07; Al -0.49 3.28 4.81; Cu -1.64 3.52 -4.50; Al -2.90 -3.86 3.52; Al 1.96 -3.76 -4.22; Al 1.93 1.90 5.47; Al -5.24 2.99 1.21; Cu 3.12 -2.17 5.04; Al -2.83 -3.75 -4.23; Cu 0.76 -0.31 -6.36; Al -2.90 1.89 5.49; Al 4.29 0.11 4.87; Cu 3.17 3.51 -4.49; Al -5.22 3.20 -2.26; Al 4.35 1.27 -4.75; Cu -1.64 -0.31 -6.39; Al 1.98 1.94 -6.10; Al 4.36 -1.96 -4.83; Al 4.36 -4.48 -2.83; Cu -4.10 -2.18 5.06; Al 1.93 -0.55 6.65; Al -0.47 -4.43 5.35; Cu -4.03 3.50 -4.49; Al -2.86 1.94 -6.12; Cu 5.56 -4.16 1.23; Cu 3.16 -0.32 -6.37; Al -2.88 -0.56 6.65; Al 1.97 -2.55 -6.64; Al -0.47 1.33 7.33; Al -0.44 -4.36 -6.06; Cu -4.04 -0.31 -6.37; Al -0.47 -1.92 7.33; Al -2.83 -2.54 -6.65; Al -0.44 3.80 -6.73; Al -5.29 3.24 4.77; Cu 0.73 3.55 7.01; Al 1.92 -3.71 6.73; Al -0.44 1.36 -7.89; Cu -1.68 3.54 7.02; Al 4.32 -4.41 5.37; Al -2.89 -3.72 6.73; Al -0.43 -1.83 -8.03; Cu 3.12 3.54 7.00; Al 4.33 1.29 7.26; Al 4.37 -4.36 -6.06; Al 4.32 -1.91 7.32; Al 1.97 -0.02 -8.58; Cu -4.08 3.54 6.99; Cu 0.74 -0.29 8.88; Cu -1.66 -0.29 8.88; Al 1.94 1.96 8.61; Al -2.84 -0.02 -8.59; Al 4.37 1.36 -7.89; Al 1.97 3.17 -8.48; Cu 0.76 -4.06 -8.32; Al -2.88 1.96 8.62; Al 4.37 -1.83 -8.03; Al -5.24 3.79 -6.73; Cu -1.63 -4.06 -8.31; Cu 3.14 -0.28 8.88; Al -2.83 3.17 -8.49; Al -0.46 -4.32 8.56; Al 1.95 -2.52 9.15; Cu -4.06 -0.29 8.87; Cu 3.17 -4.06 -8.31; Al -2.85 -2.53 9.15; Al -0.46 3.82 9.24; Cu 0.79 1.61 -10.11; Al 1.97 -2.40 -9.86; Cu -1.66 1.61 -10.11; Al -0.43 -0.58 -10.46; Al -0.44 1.38 10.40; Al 4.34 -4.31 8.56; Al -2.83 -2.40 -9.86; Al -0.43 3.82 -9.83; Al -0.45 -1.82 10.53; Cu 3.14 1.61 -10.11; Cu 5.57 -4.06 -8.32; Cu -4.01 1.61 -10.11; Al -0.43 -3.81 -10.58; Al 1.96 -0.01 11.09; Al -5.26 3.81 9.23; Al 4.37 -0.58 -10.46; Al 4.36 1.37 10.40; Al -2.85 -0.01 11.09; Al 4.35 -1.81 10.53; Cu 0.75 -4.05 10.82; Al 1.96 3.18 11.00; Cu -1.64 -4.05 10.82; Al -5.23 3.81 -9.82; Al -2.84 3.18 10.99; Cu 3.16 -4.05 10.81; Al 4.37 -3.81 -10.58; Al 1.97 0.27 -12.10; Al -0.43 2.10 -12.10; Cu 0.77 -2.07 -12.10; Cu -1.64 -2.07 -12.10; Al -2.83 0.27 -12.10; Cu 3.16 -2.07 -12.10; Al 1.97 3.26 -12.10; Cu 0.79 1.61 12.62; Al 1.97 -2.40 12.36; Cu 5.55 -4.05 10.82; Cu -1.66 1.61 12.62; Al -2.83 3.26 -12.10; Al -2.83 -2.40 12.36; Cu -4.03 -2.07 -12.10; Al -0.44 3.82 12.34; Al -0.43 -0.58 12.96; Al 1.97 -4.32 -12.10; Cu 3.14 1.61 12.62; Al -2.83 -4.32 -12.10; Cu -4.01 1.61 12.62; Al -5.23 2.10 -12.10; Al -0.43 -3.81 13.09; Al 4.37 -0.58 12.96; Al -5.24 3.82 12.33; Al 4.37 -3.81 13.09"}, "run_times": ["relaxations with the learned potential PET-MAD, which propose the guest's sites, 3 runs (96 to 168 atoms): 96 to 213 s each on 16 vCPUs (AMD EPYC, Intel Xeon).", "r²SCAN relaxation, 21 runs (96 to 168 atoms): 84 to 1,095 s each on 8 vCPUs (AMD EPYC, Intel Xeon).", "r²SCAN single point, with a search for lower electronic states, in the DFT code, 2 runs (96 atoms): 333 to 375 s each on 8 vCPUs (AMD EPYC).", "PBEsol stresses of the perfect crystal, for its lattice, in the DFT code (6 atoms): 51 s on 16 vCPUs (AMD EPYC).", "PBEsol single point, with a search for lower electronic states, in the DFT code, 2 runs (96 atoms): 110 to 158 s each on 8 vCPUs (AMD EPYC).", "RPBE stresses of the perfect crystal, for its lattice, in the DFT code (6 atoms): 49 s on 16 vCPUs (AMD EPYC).", "RPBE single point, with a search for lower electronic states, in the DFT code, 2 runs (96 atoms): 114 to 138 s each on 8 vCPUs (AMD EPYC).", "r²SCAN single point, with a search for lower electronic states, in the DFT code, 5 runs (168 atoms): 627 to 1,332 s each on 16 vCPUs (AMD EPYC, Intel Xeon).", "PBEsol single point, with a search for lower electronic states, in the DFT code, 4 runs (168 atoms): 178 to 584 s each on 16 vCPUs (AMD EPYC, AMD EPYC 9R45, Intel Xeon).", "RPBE single point, with a search for lower electronic states, in the DFT code, 4 runs (168 atoms): 297 to 674 s each on 16 vCPUs (AMD EPYC, Intel Xeon, Intel Xeon 6975P-C)."]}